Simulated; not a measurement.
{"formula": "TlGdBeF6", "space_group": "P2_1/m", "property": "band gap", "method": {"name": "HSE06, without phonons or spin–orbit coupling, but for the values that name the coupling", "program": "dft", "known_error": "In our tests on ten halides of Tl or Pb, HSE06 without spin–orbit coupling missed the measured gap by 0.3 eV on average, either way."}, "notes": ["The least direct gap is taken within one spin.", "That is with the moments along c, and is only an estimate, since a magnet's band edges may be other states in the two methods.", "Coordinates of k are in the reciprocal axes of the conventional cell.", "The remaining notes are on the crystal's structure and ground state.", "r²SCAN can choose the wrong magnetic order, or give one to a crystal that really has none."], "caution": "The crystal's structure or ground state is in some doubt; see the notes after the results.", "structure": {"cell": {"a": 6.475, "b": 5.938, "c": 7.253, "beta": 113.57}, "sites": [["Tl", "2e", 0.0778, 0.25, 0.2063], ["Gd", "2e", 0.389, 0.25, 0.8159], ["Be", "2e", 0.7682, 0.25, 0.5347], ["F", "2e", 0.5706, 0.25, 0.6004], ["F", "2e", 0.9932, 0.25, 0.7262], ["F", "4f", 0.2399, 0.5399, 0.5951], ["F", "4f", 0.3175, 0.5024, 0.0281]], "relaxed_in": "r²SCAN", "starting_structure": "a guess, made by putting other elements into another crystal's structure, and relaxing or resizing it with learned potentials"}, "values": {"band_gap_eV": 6.74, "gap_type": "indirect", "valence_top_at": "zone-boundary point k = (0.5, 0.5, −0.5)", "conduction_bottom_at": "zone-boundary point k = (0, 0.5, 0.5)", "least_direct_gap_eV": 6.9, "least_direct_gap_at": "zone-boundary point k = (0.5, 0, 0)", "band_gap_with_spin_orbit_eV": 6.59}, "ground_state": {"method": "r²SCAN", "program": "dft", "energy_above_hull_meV_per_atom": 0, "band_gap_eV": 5.41, "band_gap_with_spin_orbit_eV": 5.26, "magnetic_order": "ferromagnetic", "kind_of_order_is_decided_in_this_method": false}, "notes_on_the_results": {"notes": ["Both edges belong to the majority spin.", "The gap with spin–orbit coupling is HSE06's, less the 0.15 eV that the coupling takes from the gap in r²SCAN on this structure.", "The remaining notes are on the crystal's structure and ground state.", "The magnetic order is undecided, since the lowest states are too close to rank with confidence."]}, "run_times": {"this_property": ["HSE06 single point with band energies (18 atoms, 24 k-points, bands at 8 k-points, spin-polarised): 38 s on 16 vCPUs (AMD EPYC)."]}}